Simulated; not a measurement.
{"formula": "K4Au6S5", "space_group": "P-62c", "property": "Mössbauer parameters", "of": {"nucleus": "197Au"}, "method": {"name": "r²SCAN+rVV10", "program": "dft", "known_error": "Those of linear gold(I) were 11 to 38% too small, and those of square-planar gold(III) up to 1.9 mm/s off, most of all where the measured one is near zero."}, "notes": ["Spin–orbit coupling is left out, which can move the gradients at and beside Au. In our tests it moved some heavy elements' by next to nothing, and Bi's in Bi₂Se₃ by over half.", "The line was fitted to shifts from −1.47 to +2.45 mm/s, so one outside that range may be further off.", "The remaining notes are on the crystal's structure and ground state.", "The gap in r²SCAN+rVV10 is typically 20 to 30% too narrow, by our tests.", "With spin–orbit coupling a gap in r²SCAN+rVV10 is usually too narrow, so it needn't be nearer the real one than the gap without."], "caution": "The crystal's structure or ground state is in some doubt; see the notes after the results.", "structure": {"cell": {"a": 9.542, "c": 9.824}, "sites": [["K", "2a", 0, 0, 0], ["K", "6h", 0.0653, 0.4188, 0.25], ["Au", "12i", 0.1636, 0.717, 0.584], ["S", "4f", "1/3", "2/3", 0.0526], ["S", "6h", 0.2538, 0.2261, 0.25]], "relaxed_in": "r²SCAN+rVV10", "starting_structure": "a measured one from the Crystallography Open Database"}, "values": {"sites": {"Au": {"isomer_shift_mm_per_s": null, "quadrupole_splitting_mm_per_s": -5.35, "Vzz_1e21_V_per_m2": -50.0, "asymmetry": 0.23, "Vzz_axis": "towards a neighbouring S"}}}, "ground_state": {"method": "r²SCAN+rVV10", "program": "dft", "energy_above_hull_meV_per_atom": 0, "magnetic_order": "none"}, "notes_on_the_results": {"notes": ["The parameters are for atoms at rest. Velocities are for the γ ray of 77.3 keV. The splitting has the sign of eQVzz, for the ground level's tabulated quadrupole moment Q of +547 mb (Stone, IAEA, INDC(NDS)-0833, 2021).", "At Au the isomer shift comes out as +2.68 mm/s.", "By Löwdin's projections in the DFT code, Au's d orbitals hold 9.69 electrons, and dxy + dx²−y² − (dxz + dyz)/2 − dz² is +0.25, with z along the axis of Vzz. These counts move charge from anions to cations, so they compare only between sites with like neighbours, and to about 0.03 electron. A positive imbalance makes Vzz more positive, but uneven p orbitals, which aren't counted, often outweigh it.", "The isomer shift is against a source in Pt, from the density at the nucleus by a straight line that is fitted to the measured shifts of 12 sites. It misses those by nearly a fifth of their range, so the shift isn't given as a value.", "The remaining notes are on the crystal's structure and ground state.", "Learned potentials relaxed some other structures of this formula and put them higher, and DFT didn't calculate them, so one may still be lower.", "The ground state's band edges weren't searched for again with spin–orbit coupling, so its gap with that may be too wide."]}, "run_times": {"this_property": ["r²SCAN+rVV10 single point with electric field gradients (30 atoms, 4×4×4 k-mesh): 89 s on 4 vCPUs (Intel Xeon).", "r²SCAN+rVV10 single point (30 atoms, 4×4×4 k-mesh): 33 s on 16 vCPUs (AMD EPYC).", "Together these used 15 vCPU-minutes."]}}